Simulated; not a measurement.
{"formula": "Sc2Zr2O7", "space_group": "C2/m", "property": "surface energy and band edges", "of": {"face": "(1 1 0)", "termination": "O, with O at 0.17 Å and Sc at 0.70 Å beneath it as cut"}, "method": {"name": "r²SCAN on a slab, with HSE06 for the band edges that are marked so", "program": "dft", "known_error": "In our tests on ten faces, ionisation energies were on average 0.4 eV off in HSE06 and 0.8 in r²SCAN, and up to 1.1 and 1.7 too low (MgO), and seven faces' affinities 0.3 and 0.4 eV off on average, and up to 0.9 and 1.2; the surface energy is untested."}, "notes": ["The band edges are the crystal's own, and leave out the face's states in the gap.", "The cut breaks 13.2 Sc–O (2.18 to 2.28 Å) and 6.6 Zr–O (2.27 Å) bonds per nm², for the two new faces together.", "The slab is bare and stoichiometric. A learned potential (PET-OMat) chose its cut and starting positions, from which r²SCAN relaxed it, with its middle held. A reconstruction may have been missed.", "The remaining notes are on the crystal's structure and ground state.", "The gap in r²SCAN is typically 20 to 30% too narrow, by our tests."], "values": {"surface_energy_J_per_m2": 1.21, "ionisation_energy_eV": 7.75, "electron_affinity_eV": 2.88, "ionisation_energy_hse06_eV": 8.49, "electron_affinity_hse06_eV": 2.54, "gap_at_face_eV": 4.15, "filled_surface_states_above_valence_top_eV": 0.72, "tensile_surface_stress_averaged_over_directions_N_per_m": 1.9, "outer_atoms_move_out_from_slab_middle_A": {"O": -0.08}}, "structure": {"cell": {"a": 6.707, "b": 8.922, "c": 5.479, "beta": 100.57}, "sites": [["Sc", "4g", 0, 0.3113, 0], ["Zr", "4i", 0.2578, 0, 0.3969], ["O", "2c", 0, 0, 0.5], ["O", "4i", 0.4442, 0, 0.7438], ["O", "8j", 0.2284, 0.1846, 0.1953]], "relaxed_in": "r²SCAN", "starting_structure": "a calculated one from the Alexandria database", "slab": {"atoms": 33, "thickness_A": 15.9, "surface_cell": {"a": 5.48, "b": 5.58, "gamma": 83.7}}}, "ground_state": {"method": "r²SCAN", "program": "dft", "energy_above_hull_meV_per_atom": 178, "magnetic_order": "none"}, "run_times": {"this_property": ["The learned potential PET-OMat, first guess at the structure, which DFT may not use (11 atoms): 10 s on 4 vCPUs (AMD EPYC).", "The learned potential PET-OMat, screening and relaxations of candidate slabs, 3 runs (at most 128 atoms): from 53 s (1 face) to 8.3 min (14 faces) on 16 vCPUs, summing to 11 min.", "r²SCAN relaxation in a fixed cell, 6 runs (cell with vacuum): from 13 s (22 atoms, 9 k-points, 6 steps) to 26 s (33 atoms, 9 k-points, 6 steps) on 16 vCPUs (Intel Xeon), summing to 2.1 min.", "r²SCAN single point, 4 runs (cell with vacuum): from 18 s (33 atoms, 12 k-points) to 30 s (55 atoms, 12 k-points) on 16 vCPUs (Intel Xeon), summing to 92 s.", "r²SCAN single point, 8 runs: from 11 s (11 atoms, 84 k-points) to 45 s (33 atoms, 6 k-points, cell with vacuum) on 4 vCPUs (Intel Xeon), summing to 3.5 min.", "r²SCAN single point with band energies, 3 runs (cell with vacuum): from 36 s (33 atoms, 16 k-points, bands at 38 k-points) to 86 s (55 atoms, 12 k-points, bands at 29 k-points) on 16 vCPUs (Intel Xeon), summing to 2.9 min.", "r²SCAN single point with band energies, 2 runs (11 atoms, bands at 1 k-point): 7 s (36 k-points) and 9 s (48 k-points) on 4 vCPUs (Intel Xeon).", "HSE06 single point with band energies (11 atoms, 36 k-points, bands at 5 k-points): 10 s on 16 vCPUs (Intel Xeon).", "HSE06 single point, 3 runs (cell with vacuum): from 22 s (22 atoms, 9 k-points) to 58 s (33 atoms, 6 k-points) on 16 vCPUs (Intel Xeon), summing to 1.9 min.", "Together these used 5.4 vCPU-hours.", "These runs were for 3 cuts of its faces together."]}}